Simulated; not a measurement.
{"series": "Knocking Ga, kicked with one shared ligand, off a rearranged form of amorphous InGaZnO₄ with OH, along the normal, after a modification (4 in the cell, or 3.4 per nm²)", "what_changes": "the modifier, and with it the site", "about": "These values are gathered from the members' own records, and the series may have further members that aren't given here. A pair of members is compared in the methods that have both. The methods disagree on it if two put it in opposite orders, each by more than any stated margin, and it's otherwise too close to tell if one is within that margin. Signs are counted likewise. A percentage is null where the mean size is within the margin. Agreement between methods doesn't show that they're right.", "quantities": [{"quantity": "the least kick that takes it off, in eV", "methods_and_checks": ["Molecular dynamics in r²SCAN in VASP, on few k-points, with each threshold found to within 3%. Where surfaces are compared, each has one site, chosen for its few bonds to the host, and beside a foreign atom if any is. It needn't be the easiest site. A group's atoms all get the same velocity, and the threshold for a recoil of just one of them could be quite different. A sample was searched again in other functionals. Three thresholds in r²SCAN were checked against electron-beam damage. A threshold's largest part is the energy to free an atom, which was checked by 24 elements' cohesive energies, without zero-point or spin–orbit terms. In r²SCAN those are a mean of 0.36 eV (6%) off, and the differences between elements 0.51 eV (25%), of which 94% have the right sign. The three thresholds meet the marks that were set beforehand, and those differences miss theirs, of 20%. Neither check has a surface of this sort, so it's unchecked."], "members": [{"member": "OH replaced by F: GaF from atom 71, with 4 bonds to In and O", "note": "Its own record lists doubts.", "r²SCAN": 19.0}, {"member": "added HCl: GaCl from atom 103, with 5 bonds to Ga and O", "note": "GaCl₂OZn(OH) leaves. Its own record lists doubts.", "r²SCAN": 11.6}]}, {"quantity": "the frozen removal energy, in eV", "methods_and_checks": ["In VASP, on few k-points. The energy to take the kicked atoms far away with every atom frozen, theirs and the slab's, as single points on the r²SCAN structure. The slab and the free atoms are each neutral, and each the lowest that a few starting spins led to. The other methods start from r²SCAN's electronic states, and only rVV10 has long-range dispersion. Nothing relaxes, so it's more than a desorption energy. It can't be measured."], "members": [{"member": "OH replaced by F: GaF from atom 71, with 4 bonds to In and O", "note": "Its own record lists doubts.", "r²SCAN": 9.22, "r²SCAN+rVV10": 9.52, "PBEsol": 8.91, "RPBE": 7.23, "HSE06": 9.23}, {"member": "added HCl: GaCl from atom 103, with 5 bonds to Ga and O", "note": "Its own record lists doubts.", "r²SCAN": 9.75, "r²SCAN+rVV10": 10.13, "PBEsol": 9.52, "RPBE": 7.44, "HSE06": 9.8}], "agreement": {"margin": 0.1, "all methods": {"on_each_member's_sign": {"agree": 2, "disagree": 0}, "on_each_pair's_order": {"agree": 1, "disagree": 0}}, "r²SCAN+rVV10 against r²SCAN": {"on_each_member's_sign": {"agree": 2, "disagree": 0}, "on_each_pair's_order": {"agree": 1, "disagree": 0}, "mean_difference": 0.34, "mean_absolute_difference_as_percent_of_the_mean_size": 3.6, "mean_absolute_difference_in_changes_between_members_as_percent_of_their_mean_size": 15.1}, "PBEsol against r²SCAN": {"on_each_member's_sign": {"agree": 2, "disagree": 0}, "on_each_pair's_order": {"agree": 1, "disagree": 0}, "mean_difference": -0.27, "mean_absolute_difference_as_percent_of_the_mean_size": 2.8, "mean_absolute_difference_in_changes_between_members_as_percent_of_their_mean_size": 15.1}, "RPBE against r²SCAN": {"on_each_member's_sign": {"agree": 2, "disagree": 0}, "on_each_pair's_order": {"agree": 1, "disagree": 0}, "mean_difference": -2.15, "mean_absolute_difference_as_percent_of_the_mean_size": 22.7, "mean_absolute_difference_in_changes_between_members_as_percent_of_their_mean_size": 60.4}, "HSE06 against r²SCAN": {"on_each_member's_sign": {"agree": 2, "disagree": 0}, "on_each_pair's_order": {"agree": 1, "disagree": 0}, "mean_difference": 0.03, "mean_absolute_difference_as_percent_of_the_mean_size": 0.3, "mean_absolute_difference_in_changes_between_members_as_percent_of_their_mean_size": 7.5}}}]}